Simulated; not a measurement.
{"title": "A matched pair for the selective deposition of HfO₂: HfCp(NMe₂)₃, with no inhibitor, on WC(0001) and on SiO₂", "precursor": "HfCp(NMe₂)₃ [(cyclopentadienyl)tris(dimethylamido)hafnium]", "series": ["Selective deposition: HfCp(NMe₂)₃ [(cyclopentadienyl)tris(dimethylamido)hafnium], with no inhibitor, on two surfaces. The first is each member in turn, and the second is amorphous SiO₂ with 4.1 OH per nm²", "Selective deposition: each precursor, with no inhibitor, on two surfaces. The first is bare WC(0001), ending in W, and the second is amorphous SiO₂ with 4.1 OH per nm²"], "method": "Plane-wave PAW DFT, on periodic slabs. Learned potentials quenched any glass and proposed the poses and paths, and r²SCAN+rVV10 refined the lowest, so it gives the structures, bond lengths and charges. The other functionals' energies are single points on those structures, with hybrids only where the slab has a gap. A lower pose or path may exist, and only a few sorts of first reaction were searched.", "known_errors": "Such calculations failed our test of whether they predict a measured selectivity. A kinetic rule, which we fixed beforehand, turned their energies into a call of growth on one surface, on the other, or with no selectivity. It was right for 22 of 50 published cases (44%), where always saying “no selectivity” is right for 25. Of the 25 selective cases it got 6 and had 3 backwards, and it called 9 of the other 25 selective. Where all the functionals agreed it was right for 19 of 38. On 24 further cases it got 11, as does that same guess. This tests the slabs, the energies and that rule together, and says nothing of any one energy's accuracy. The simpler comparisons of rates that are given here weren't tested themselves, and neither they nor the methods' agreement should be read as a forecast of whether or where a film grows. Each surface is one small, ideal patch, which is taken to stay as it is. A rate is that of the most reactive site that was found, however scarce, so a face with few such sites can seem as reactive as one with many. Steps, grain boundaries, dirt, later reactions, the precursor's decomposition in the gas and the growth of nuclei are left out, so a ratio of first steps' rates isn't a film's selectivity. This method's transition states missed our check against measurements: r²SCAN+rVV10 put 18 of 19, mostly of small molecules on silicon and metals, lower against the gas than experiments do, and was off by 0.38 eV on average (76% of their mean size, or 3.7 decades in a rate at 250 °C), and rev-vdW-DF2 by 0.30 eV (59%). A second check judged r²SCAN+rVV10's mean errors by pass marks that we fixed beforehand. Its measurements are mostly of small molecules, and its desorptions mostly of weakly bound ones, near 200 K. The 55 free-energy barriers to desorption from metals were 22% off, mostly too high, which passes, but is no better than guessing one value for all (rev-vdW-DF2 was 30% off, mostly too low, and misses). Without Au and Ag r²SCAN+rVV10's error is 32%, which would miss. The 31 on bare oxides and graphite were 18% off, which passes (rev-vdW-DF2 was 29% off, and misses). The 20 prefactors of desorption were 1.5 decades off, mostly too high, which only just passes, but is no better than guessing one value for all. The 16 free-energy barriers to a first reaction on metals were 26% off, mostly too low, which misses (rev-vdW-DF2 was 26% off, mostly too low, and misses). The 14 free-energy barriers to a layer's decomposition on metals were 51% off, mostly too high, which misses, and is no better than guessing one value for all (rev-vdW-DF2 was 50% off, and misses). The worst was four times too high, in a perfect layer that left its fragments no free site, and 3 more layers gave no value. The 10 chances that a precursor reacts at a collision were 4.2 decades off, too high in 8, which misses, and is no better than guessing one value for all (rev-vdW-DF2 was 4.0 decades off, too high in 8, and misses). About half of those references are our estimates from the dose that saturates a face, whereas the calculation is for its best site. The 12 chances that H₂ or CH₄ reacts at a collision with a metal were 1.6 decades off, too high in 12, which passes (rev-vdW-DF2 was 1.0 decades off, too high in 10, and passes). The 43 full layers' densities were 27% off, which misses. On metals the outcome was right for 42 of 43 molecules that react on heating, and 18 of 27 that leave whole, which misses. Another 5 of its slowest cases hadn't ended. No rate was checked for a precursor of Mo, Ru or Hf, on a native oxide, or for any precursor on a layer. The SiO₂ slab isn't in its lowest form. The values here count from the slab as it was prepared, unless they say otherwise.", "definitions": "Energies are electronic ones, in eV, with no zero-point term. A binding energy, a top and a reaction energy count from the surface and the molecule apart, and are negative where they lie lower. A reaction's top is its highest saddle, or what stands in for one, and its products may lie higher still. Its barrier is that top above the whole molecule's bound state, as it's given. No barrier was searched between that state and the gas or a path's start, so the desorption barrier is taken as the binding's size. A reaction's values are those of the site where its path was followed, and its product may lie lower at another. A table of the fastest reaction's rates takes each method's own fastest at each temperature. A star marks what is bound to the surface, and ·H a molecule or ligand that has taken up a hydrogen.", "rates": {"about": "Rates are by transition-state theory, from each named method's energies on r²SCAN+rVV10's structures, with a value for each temperature. The spread is the range of the methods' logarithms. rev-vdW-DF2 and optB88-vdW are close kin, so their agreement shows little. Gases are ideal, with their translation, rigid rotation, symmetry number and spin. Calculated vibrations are r²SCAN+rVV10's harmonic ones, of the whole molecule and of the surface's light atoms that it engages. A small imaginary one counts as real, and any under 50 cm⁻¹ is raised to that. Estimated vibrations come from a rule of ours, which turns a gas's rigid motions into soft vibrations and is fitted to calculated ones, so their prefactors are only typical ones. On 919 calculated states, most of them outside that fit, it misses the free energy's thermal part by 12% on average (about 13-fold in a rate at 280 °C), and by far more with bulky ligands, so it's shifted to match a like calculated state where there is one. Every site is taken to cover 0.2 nm², to match the calculated one, to ignore its neighbours and to trap each molecule that strikes it while it's empty. Desorption follows from that by detailed balance. “At once” marks a constant over kT/h, about 10¹³ s⁻¹, where this theory fails and no spread is given. A reaction's rate is how fast an unreacted site is converted for good, if that were its only reaction. A product can fall back until its by-product leaves, or until a further step uses it up, which is assumed to take a second. Only the time that a site spends unreacted is counted, so a rate can exceed that step's. An H atom that splits off an arriving molecule on a metal is assumed not to return. The rate includes the wait for a molecule, so it can't exceed the collisions, and methods that all reach that limit may still differ on the barrier. Tunnelling, other conformers and a weakly bound molecule's free gliding are left out, so the spread isn't the whole error. These are single steps on an ideal face, and not rates of growth.", "celsius": [150, 250, 350], "pressures_Pa": {"precursor": 10}}, "surfaces": {"WC(0001)": {"is": "bare WC(0001), ending in W", "work_function_eV": {"r²SCAN+rVV10": 5.17}}, "SiO₂": {"is": "amorphous SiO₂ with 4.1 OH per nm²", "note": "This is one patch of 1.5 nm² of one glass, whose sites differ from each other and from other patches'. It has strained small rings, and hollows about 5 Å deep.", "slab's_band_edges_from_the_vacuum_eV": {"r²SCAN+rVV10": {"highest_filled": -8.15, "lowest_empty": -1.93}, "HSE06-D3(BJ)": {"highest_filled": -9.09, "lowest_empty": -1.75}}}}, "precursor_on_the_clean_surfaces": {"WC(0001)": {"cell": "0.88 nm², 84 atoms before the gas, 3×3 k-points and 510 eV", "whole_molecule": {"held_by": "3 bonds between its N and the face's W", "shortest_distances_Å": {"its N to the face's W": 2.31}, "its_most_stretched_bond": "Hf–N, by 8%", "bader_charge_of_the_bound_molecule_e": -0.52, "binding_energy_eV": {"r²SCAN+rVV10": -3.5, "rev-vdW-DF2": -3.16, "optB88-vdW": -3.13, "spread": "0.37 eV (11%)"}, "vibrations": "calculated", "desorption": {"log10_prefactor_per_second_at_250_C": 24.3, "log10_rate_constant_per_second": {"r²SCAN+rVV10": [-17.6, -9.5, -4.1], "rev-vdW-DF2": [-13.5, -6.2, -1.3], "optB88-vdW": [-13.1, -6.0, -1.1], "spread": [4.5, 3.5, 3.0]}}}, "fastest_reaction_by_r²SCAN+rVV10_at_250_C": {"equation": "HfCp(NMe₂)₃ → C₁₁H₂₂HfN₃* + H*, by C–H scission", "doubts": ["Some of these results are doubtful; see the notes after them."], "sort": "scission of one of its C–H bonds", "lengths_at_its_top_Å": {"C–H, parting": 1.52}, "bader_charge_of_the_gas's_atoms_at_its_end_e": -1.51, "barrier_eV": {"r²SCAN+rVV10": 0.56, "rev-vdW-DF2": 0.51, "optB88-vdW": 0.58, "spread": "0.07 eV (12%)"}, "reaction_energy_eV": {"r²SCAN+rVV10": -5.01, "rev-vdW-DF2": -4.55, "optB88-vdW": -4.42, "spread": "0.59 eV (12%)"}, "vibrations": "calculated", "log10_prefactor_per_second_at_250_C": 13.0, "notes_on_the_results": {"doubts": ["On its path the molecule comes near its periodic image, so the values include that contact."]}}, "log10_rate_of_the_fastest_reaction_per_site_per_second": {"r²SCAN+rVV10": [4.1, 4.1, 4.0], "rev-vdW-DF2": [4.1, 4.1, 4.0], "optB88-vdW": [4.1, 4.1, 4.0], "spread": [0.0, 0.0, 0.0]}, "other_reactions": [{"equation": "HfCp(NMe₂)₃ → Hf(C₅H₅)(NMe₂)₂* + NMe₂*", "doubts": ["Some of these results are doubtful; see the notes after them."], "notes_on_the_results": {"doubts": ["At 250 °C its product mostly falls back.", "On its path the molecule comes near its periodic image, so the values include that contact."]}}, {"equation": "HfCp(NMe₂)₃ → Hf(NMe₂)₃* + C₅H₅*", "doubts": ["Some of these results are doubtful; see the notes after them."], "r²SCAN+rVV10": {"reaction_energy_eV": -3.27}, "notes_on_the_results": {"doubts": ["At 250 °C its product mostly falls back.", "One of its bonds parts where no saddle was located, so its saddle is that of another stage.", "On its path the molecule comes near its periodic image, so the values include that contact.", "Its reaction energy is that of a lower form of the product, to which no way was calculated."]}}]}, "SiO₂": {"cell": "1.45 nm², 101 atoms before the gas, 1×1 k-points and 540 eV", "doubts": ["Some of these results are doubtful; see the notes after them."], "whole_molecule": {"held_by": "1 hydrogen bond between its N and the face's H", "shortest_distances_Å": {"its N to the face's H": 1.6}, "its_most_stretched_bond": "Hf–N, by 5%", "bader_charge_of_the_bound_molecule_e": 0.15, "binding_energy_eV": {"r²SCAN+rVV10": -1.3, "rev-vdW-DF2": -1.15, "optB88-vdW": -1.51, "HSE06-D3(BJ)": -1.37, "ωB97M-V": -1.32, "spread": "0.36 eV (28%)"}, "vibrations": "calculated", "desorption": {"log10_prefactor_per_second_at_250_C": 20.6, "log10_rate_constant_per_second": {"r²SCAN+rVV10": [6.2, 9.0, 10.9], "rev-vdW-DF2": [8.0, 10.4, 12.0], "optB88-vdW": [3.7, 6.9, 9.1], "HSE06-D3(BJ)": [5.4, 8.3, 10.3], "ωB97M-V": [6.0, 8.8, 10.7], "spread": [4.3, 3.5, 2.9]}}}, "fastest_reaction_by_r²SCAN+rVV10_at_250_C": {"equation": "O–H* + HfCp(NMe₂)₃ → O–Hf(C₅H₅)(NMe₂)₂* + HNMe₂", "sort": "exchange of its NMe₂ with the face's O–H", "lengths_at_its_top_Å": {"O–H, parting": 1.85, "H–N, forming": 1.02, "Hf–O, forming": 2.92}, "barrier_eV": "Its top lies below the bound state that is given.", "reaction_energy_with_the_by_product_in_the_gas_eV": {"r²SCAN+rVV10": -1.74, "rev-vdW-DF2": -1.66, "optB88-vdW": -1.95, "HSE06-D3(BJ)": -1.9, "ωB97M-V": -1.85, "spread": "0.29 eV (17%)"}, "desorption_barrier_of_the_by_product_eV": {"r²SCAN+rVV10": 0.58, "rev-vdW-DF2": 0.46, "optB88-vdW": 0.57, "HSE06-D3(BJ)": 0.44, "ωB97M-V": 0.62, "spread": "0.18 eV (31%)"}, "vibrations": "calculated"}, "log10_rate_of_the_fastest_reaction_per_site_per_second": {"r²SCAN+rVV10": [4.1, 4.1, 4.0], "rev-vdW-DF2": [4.1, 4.1, 4.0], "optB88-vdW": [4.1, 4.1, 4.0], "HSE06-D3(BJ)": [4.1, 4.1, 4.0], "ωB97M-V": [4.1, 4.1, 4.0], "spread": [0.0, 0.0, 0.0]}, "other_reactions": [{"equation": "O–H* + HfCp(NMe₂)₃ → O–Hf(NMe₂)₃* + CpH", "doubts": ["Some of these results are doubtful; see the notes after them."], "r²SCAN+rVV10": {"reaction_energy_with_the_by_product_in_the_gas_eV": -0.67}, "notes_on_the_results": {"doubts": ["Another proposed path, which might be lower, came to nothing in DFT."]}}], "notes_on_the_results": {"doubts": ["One of its paths starts from a minimum at about -1.8 eV in r²SCAN+rVV10, which lies below the bound molecule but wasn't counted as whole. A molecule that settles there is held more firmly, and may face higher barriers, than is given."]}}}, "comparison": {"about": "These are calculated steps on ideal slabs, and no forecast of whether or where a film grows, even where the methods agree. A rule that we built on such steps called 22 of 50 published cases of selective deposition rightly (44%), where always saying “no selectivity” gets 25. What follows comes from the same states as the rates above. The precursor's uptake is how often an empty site gains it for at least a second. Where the bound molecule stays that long, every collision is assumed to count, less any that a calculated saddle before that state turns back. Otherwise it's the collisions times the chance of its likeliest reaction that leaves its central atom there. It has a range where a product can fall back or carry that atom off, or where the whole molecule, if it ignored its neighbours, would fill most sites but leaves within a second, as the further step that uses that state up takes a second or no time. Where r²SCAN+rVV10 has a by-product leave within that second, its calculated exit is the further step, and gives no range.", "log10_of_the_precursor's_uptake_on_WC(0001)_over_that_on_SiO₂": {"r²SCAN+rVV10": [0.0, 0.0, 0.0], "rev-vdW-DF2": [0.0, 0.0, 0.0], "optB88-vdW": [0.0, 0.0, 0.0], "spread": [0.0, 0.0, 0.0]}, "at_250_C": "By r²SCAN+rVV10, on WC(0001) the precursor binds by 3.5 eV and stays, and is assumed to be taken up at every collision, which is an upper limit, as any barrier on its way in is left out. On SiO₂ the precursor is taken up by reacting (O–H* + HfCp(NMe₂)₃ → O–Hf(C₅H₅)(NMe₂)₂* + HNMe₂), at about 10^4 s⁻¹. Its calculated uptake is within tenfold on the two by all 3 methods. It's over 1 s⁻¹ on both by all 3 methods."}, "run_times": {"about": "Measured hours of all the calculations that this pair draws on, most of which other records share. A card is a GPU.", "programs": ["dft", "dft", "PET-MAD-S 1.6.0", "dft-python", "simple-dftd3 1.7"], "r²SCAN+rVV10": {"core_hours": 658.22, "card_hours": 0.39}, "rev-vdW-DF2": {"core_hours": 35.3}, "optB88-vdW": {"core_hours": 25.93}, "HSE06-D3(BJ)": {"core_hours": 2.48, "card_hours": 0.08}, "ωB97M-V": {"core_hours": 16.42, "card_hours": 0.17}, "searches, and other runs": {"core_hours": 194.16, "card_hours": 0.08}}}